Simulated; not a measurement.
{"formula": "Fr2AgSbCl6", "space_group": "Fm-3m", "property": "Mössbauer parameters", "of": {"nucleus": "121Sb"}, "method": {"name": "r²SCAN+rVV10", "program": "dft", "known_error": "In our tests its isomer shifts missed 16 measured ones by 0.5 mm/s on average, and its quadrupole couplings missed 83 measured ones of various elements, three of them Sb's, by 10% in the median."}, "notes": ["The parameters are for atoms at rest. Velocities are for the γ ray of 37.13 keV.", "The isomer shift is against InSb, from the density at the nucleus by a straight line that is fitted to the measured shifts of 16 sites. In our tests that line put InSb itself at +0.47 mm/s, and not at zero. How well it ranks similar crystals hasn't been tested.", "The values leave out spin–orbit coupling.", "The remaining notes are on the crystal's structure and ground state.", "Nearly all the compounds of Fr from which the hull is built are copies of like elements' compounds, so a missing competing phase is likelier than usual.", "r²SCAN+rVV10 puts Cu's and Ag's filled d levels too high, so such a compound's gap is typically 1 to 2 eV too narrow, and can close."], "values": {"sites": {"Sb": {"isomer_shift_mm_per_s": -10.29, "quadrupole_coupling_mm_per_s": 0}}}, "structure": {"cell": {"a": 10.664}, "sites": [["Fr", "8c", 0.25, 0.25, 0.25], ["Ag", "4a", 0, 0, 0], ["Sb", "4b", 0.5, 0.5, 0.5], ["Cl", "24e", 0.2516, 0, 0]], "relaxed_in": "r²SCAN+rVV10", "starting_structure": "a guess, made by putting other elements into another crystal's structure, with its cell estimated from like compounds, by learned potentials and a fit to DFT's volumes"}, "ground_state": {"method": "r²SCAN+rVV10", "program": "dft", "energy_above_hull_meV_per_atom": 0, "magnetic_order": "none"}, "notes_on_the_results": {"notes": ["By Löwdin's projections, Sb's valence shell holds 1.95 s and 1.97 p electrons. These counts move charge from anions to cations, so they compare only between sites with like neighbours, and to about 0.03 electron. In a few test crystals an s electron was worth about −19 mm/s of shift, and a p electron +1."]}, "run_times": {"this_property": ["r²SCAN+rVV10 single point with electric field gradients (10 atoms, 5×5×5 k-mesh): 23 s on 4 vCPUs (Intel Xeon).", "r²SCAN+rVV10 single point (10 atoms, 5×5×5 k-mesh): 49 s on 4 vCPUs (Intel Xeon).", "Together these used 4.8 vCPU-minutes."]}}